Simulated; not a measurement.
{"formula": "Nb3Co8Al", "space_group": "P3m1", "property": "relaxed structure and formation energy", "method": {"name": "r²SCAN", "program": "dft", "known_error": "On magnetic metals in our tests, it missed measured formation enthalpies by 0.08 eV per atom and volumes by 2% on average. Its competing phases and elements may have used any of our builds. Put on one zero, their energies agreed within 0.13 meV per atom in nine of ten, but about one magnetic run in fifty ended in another state."}, "notes": ["A learned potential took the relaxation's first steps, and DFT finished it. No distortion of lower symmetry was looked for, except any that an order of spins or orbitals brings, so the crystal may be unstable against one.", "The hull is built from a list of measured and predicted phases of these elements, in the same method. Most of those were relaxed by a learned potential and then loosely by DFT, which in a few left the potential's cell as it was.", "In our tests the cohesive energies of 22 transition metals missed by 0.4 eV per atom on average, and a compound carries its elements' errors in proportion.", "The states at the Fermi level are averaged over about 0.1 eV.", "A label such as Nb1 counts that element's sites, in the structure's order.", "The formation energy is relative to bcc Nb, ferromagnetic fcc Co (lower in r²SCAN than its usual form) and fcc Al.", "r²SCAN puts the magnetic metals Cr, Fe and Co too low in energy beside many of their compounds, so one that has been made can seem unstable, most of all where that element is among its competing phases. In our tests, the formation energies of CoSb, Co₂P, Zr₂Co, HfCo₂, FeGe, FeSi and Cr₃Si lay about 0.1 to 0.2 eV per atom above measured ones, but those of Pt's alloys with Cr or Fe (CrPt₃, FePt, FePt₃ and Fe₃Pt) lay about as far below.", "r²SCAN can give a metal moments that are too large, or that the real one lacks, and can choose the wrong order."], "caution": "Some of these results are doubtful; see the notes after them.", "structure": {"cell": {"a": 4.763, "c": 7.803}, "sites": [["Nb", "1a", 0, 0, 0], ["Nb", "1a", 0, 0, 0.3756], ["Nb", "1b", "1/3", "2/3", 0.5012], ["Co", "1c", "2/3", "1/3", 0.4352], ["Co", "1c", "2/3", "1/3", 0.9352], ["Co", "3d", 0.4963, 0.5037, 0.184], ["Co", "3d", 0.8363, 0.1637, 0.6891], ["Al", "1b", "1/3", "2/3", 0.878]], "relaxed_in": "r²SCAN", "before_relaxation": {"source": "a guess, made by putting other elements into another crystal's structure, and relaxing or resizing it with learned potentials", "space_group": "P3m1", "cell": {"a": 4.768, "c": 7.815}, "sites": [["Nb", "1a", 0, 0, 0], ["Nb", "1a", 0, 0, 0.3767], ["Nb", "1b", "1/3", "2/3", 0.5033], ["Co", "1c", "2/3", "1/3", 0.4313], ["Co", "1c", "2/3", "1/3", 0.9394], ["Co", "3d", 0.496, 0.504, 0.1844], ["Co", "3d", 0.8365, 0.1635, 0.6909], ["Al", "1b", "1/3", "2/3", 0.8795]]}}, "values": {"formation_energy_eV_per_atom": -0.114, "energy_above_hull_meV_per_atom": 81, "cohesive_energy_eV_per_atom": 5.17, "band_gap_eV": 0.0, "states_at_fermi_level_per_eV_per_atom": 1.09, "unenhanced_sommerfeld_coefficient_mJ_per_K2_per_mol_of_atoms": 2.57, "density_g_per_cm3": 8.42, "volume_Å3_per_atom": 12.78, "magnetic_order": "ferromagnetic", "kind_of_order_is_decided_in_this_method": true, "net_moment_μB_per_formula_unit": 13.56, "dimensions_of_bonding": 3, "is_polar": true, "nearest_neighbours_Å": {"Co–Co": 2.33, "Co–Al": 2.74, "Nb–Co": 2.78}, "neighbours": {"Nb1": "12 Co (9 at 2.78 and 3 at 2.80 Å), 3 Al at 2.91 Å and 1 Nb at 2.93 Å", "Nb2": "12 Co (6 at 2.79 and 6 at 2.81 Å) and 4 Nb (3 at 2.92 and 1 at 2.93 Å)", "Nb3": "12 Co (9 at 2.80 and 3 at 2.82 Å), 3 Nb at 2.92 Å and 1 Al at 2.94 Å", "Co1": "6 Co (3 at 2.41 and 3 at 2.43 Å) and 6 Nb (3 at 2.79 and 3 at 2.80 Å) [icosahedron]", "Co2": "6 Co (3 at 2.38 and 3 at 2.40 Å), 3 Al at 2.79 Å and 3 Nb at 2.80 Å [icosahedron]", "Co3": "6 Co at 2.33 to 2.43 Å, 1 Al at 2.74 Å and 5 Nb (2 at 2.78, 2 at 2.81 and 1 at 2.82 Å) [icosahedron]", "Co4": "6 Co at 2.34 to 2.43 Å, 4 Nb (1 at 2.78, 1 at 2.79 and 2 at 2.80 Å) and 2 Al at 2.80 Å [icosahedron]", "Al": "12 Co (3 at 2.74, 3 at 2.79 and 6 at 2.80 Å) and 4 Nb (3 at 2.91 and 1 at 2.94 Å)"}, "lowest_mixture_of_other_formulas": [{"formula": "NbCo", "space_group": "Pm-3m", "share_of_atoms": 0.333, "formation_energy_eV_per_atom": -0.127, "structure_is_from": "the Materials Project"}, {"formula": "Co2NbAl", "space_group": "Fm-3m", "share_of_atoms": 0.333, "formation_energy_eV_per_atom": -0.458, "structure_is_from": "the Materials Project"}, {"formula": "Co", "share_of_atoms": 0.333}], "energy_above_that_mixture_meV_per_atom": 81}, "notes_on_the_results": {"notes": ["Another structure of this formula, one from the Materials Project in space group R3m, lies 3 meV per atom above the crystal, which counts as a tie, and has nearly the same volume.", "The relaxed crystal is itself among the listed phases, one built by analogy with a form of Nb₃Mn₈Al."]}, "run_times": {"relaxation_and_ground_state": ["The learned potential PET-OMat, first guess at the structure, which DFT may not use (12 atoms): 13 s on 4 vCPUs (AMD EPYC).", "r²SCAN single point, 10 runs (12 atoms): from 14 s (320 k-points, light settings) to 71 s (320 k-points, spin-polarised, light settings) on 4 vCPUs, summing to 6.5 min.", "r²SCAN single point, 15 runs (spin-polarised): from 17 s (24 atoms, 192 k-points, light settings) to 63 s (24 atoms, 160 k-points, light settings) on 16 vCPUs, summing to 8.3 min.", "r²SCAN relaxation, 4 runs (spin-polarised): from 22 s (12 atoms, 288 k-points, 5 steps) to 34 s (12 atoms, 288 k-points, 8 steps) on 16 vCPUs (AMD EPYC), summing to 1.9 min.", "r²SCAN single point, with its SCF unconverged (12 atoms, 320 k-points, spin-polarised, light settings): 10 min on 4 vCPUs (Intel Xeon).", "r²SCAN single point (12 atoms, 320 k-points, spin-polarised, light settings): 1.8 min on 16 vCPUs (AMD EPYC).", "r²SCAN single point (12 atoms, 320 k-points, spin-polarised, light settings): 4.8 min on 4 vCPUs (Intel Xeon).", "r²SCAN single point with band energies (12 atoms, 864 k-points, bands at 190 k-points, spin-polarised): 42 s on 16 vCPUs (AMD EPYC).", "Together these used 4.8 vCPU-hours."]}}